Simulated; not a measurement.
{"material": "amorphous Si₂N₂O", "defect": "Si in place of N", "method": "These results are calculated by density functional theory, in the hybrid HSE06 unless a key names another functional. The film is modelled by 6 periodic cells, with no surface, which were chosen from 32 for a low energy, a wide gap and few dangling bonds. First the learned potential PET-MAD-S 1.6 quenched 1 from the melt at about 60 K/ps, with springs to keep hot anions from pairing; learned NEP potentials quenched 5 from the melt at about 4 K/ps and a chosen density, with springs against gas molecules, and the learned PET-MAD-S 1.6 annealed those. r²SCAN then aged each by keeping whichever of over 100 local disturbances lowered it, and r²SCAN+rVV10 relaxed it to zero stress. Plain r²SCAN then relaxed its atoms once more. Each site is a random N atom of a cell. The film only relaxes about the defect, and isn't melted or annealed with it, so an impurity that was there during growth may be bonded otherwise. Our plane-wave PAW DFT code relaxed each charge at fixed volume and spin, first in r²SCAN (500 eV) from distorted starts and from the neighbouring charges' structures, and then in HSE06 (450 eV) from the best of those, at the k-point (¼, ¼, ¼), with Γ too for the band edges. Spin–orbit coupling and zero-point motion are left out. Charged cells have Kumagai and Oba's correction, and vertical levels that of Gake et al., both in our own code, with the film's dielectric constants from perturbation theory in r²SCAN, at Γ in one to three of its cells.", "known_error": "In our tests, mostly on vacancies, H and main-group guests in oxides and nitrides, a site's thermodynamic level in HSE06 moved by 0.05 eV in VASP at the same structures (root mean square), by 0.2 in a cell four times as large, and by 0.2 with 60% more starts, which moved a mean of six sites by 0.1. Most hardly moved, and a few by 1 eV or more. Those starts moved HSE06's vertical levels by 0.4 eV, and formation energies in both HSE06 and r²SCAN by 0.2, apart from two sites in Si₃N₄. Where we compared them, HSE06's gaps of such cells lay from about 1.5 eV under measured ones (SiO₂ and AlN) to about 1 over (Nb₂O₅), so whether a level near an edge is in a real film's gap isn't settled.", "check_against_measurements": "We found no measured level of an identified defect in an amorphous nitride. In HSE06, eleven vertical levels in amorphous oxides were 0.9 eV from measured absorption, photoemission and detrapping energies (root mean square), which misses our bar of 0.6, though an absorption also has the attraction that these leave out. The error in a change was 1.2 eV, against 2.1 for predicting none. HSE06's thermodynamic levels in two silicate glasses failed against redox potentials in melts: under 80% of pairs were in order, and changes were worse than predicting none. A melt compensates each charge and these cells don't, and the errors follow the defect's charge, by about 1 eV for each unit.", "warnings": ["Some of these results are doubtful; see the notes after them."], "definitions": "A level is the Fermi level at which two relaxed charges are equal in energy, whatever barrier lies between them. A vertical level keeps the atoms of its first charge, and has no attraction between electron and hole. Each method's edges are its own highest filled and lowest empty levels of the same cell with nothing added. They can be tail states, and they and the film's own traps can lie on the miscoordinated atoms that a fast quench leaves. U is the level at which a charge gains an electron less that at which it loses one. It is given only at sites where every carrier is on or beside the defect, so its mean needn't be the difference of the mean levels. A carrier counts as spread if under about half of it lies in a sphere of 15 atoms' volume. So small a cell can't hold a shallow, hydrogen-like state. A state with no unpaired electron is spin-restricted. Each method has its own state of each charge, which is the lowest that it found, except that one with a spread carrier has to be 0.7 eV lower to count, and one with a carrier trapped elsewhere 0.5 eV. Charges that weren't tried can be lower, as the film itself can trap further carriers. A bond is any contact within 0.45 Å of the covalent radii's sum that no third atom bridges at over 80°. Formation energies have the Fermi level at the method's own valence edge, and exchange atoms with Si and N₂ molecules. They leave out what the glass itself gained, where undoing the defect shows a gain. An atom's spin or share is that in its Voronoi cell.", "charges_tried": ["+2", "+1", "0", "−1"], "site": "1 of 6", "place_angstrom": [7.99, 3.3, 9.17], "bonds_of_the_N_that_was_there_in_r2scan": "Si at 1.69, Si at 1.75, Si at 1.76 Å", "the_host_cells_atoms_by_number_of_bonds_in_r2scan": {"N": {"3": 44}, "O": {"2": 22}, "Si": {"4": 44}}, "structure_before_relaxing_made_from_the_r2scan_host": {"lattice_angstrom": [[11.022, -0.137, 0.061], [-0.137, 10.921, 0.035], [0.061, 0.035, 10.791]], "positions_angstrom": {"N1": [3.45, 0.89, 3.95], "N2": [1.53, 9.65, 4.34], "N3": [6.12, 5.06, 7.89], "N4": [3.49, 0.44, 9.02], "N5": [10.26, 2.83, 3.14], "N6": [5.55, 7.4, 6.23], "N7": [6.37, 1.04, 4.39], "N8": [5.03, 4.61, 10.49], "N9": [3.64, 9.05, 10.58], "N10": [4.93, 0.68, 6.58], "N11": [4.88, 2.7, 8.5], "N12": [4.54, 2.79, 2.05], "N13": [6.62, 2.12, 0.44], "N14": [1.38, 8.79, 1.58], "N15": [0.16, 9.2, 6.72], "N16": [6.08, 4.74, 2.17], "N17": [4.64, 6.94, 9.14], "N18": [0.5, 1.02, 10.42], "N19": [4.67, 9.4, 4.94], "N20": [1.73, 7.89, 9.53], "N21": [10.86, 1.03, 7.78], "N22": [0.22, 6.28, 5.93], "N23": [6.95, 2.76, 6.6], "N24": [2.53, 2.38, 7.16], "N25": [7.3, 9.43, 4.46], "N26": [10.36, 9.59, 9.31], "N27": [8.84, 5.11, 7.34], "N28": [10.56, 7.89, 3.03], "N29": [3.05, 0.75, 0.91], "N30": [2.53, 7.8, 6.18], "N31": [8.3, 6.75, 2.13], "N32": [10.37, 7.36, 0.24], "N33": [9.1, 0.98, 10.05], "N34": [9.21, 7.87, 5.26], "N35": [0.75, 1.43, 5.12], "N36": [8.6, 5.72, 10.04], "N37": [2.05, 6.96, 3.7], "N38": [0.64, 3.85, 7.04], "N39": [9.26, 0.19, 4.24], "N40": [9.79, 4.44, 0.94], "N41": [3.1, 6.57, 0.95], "N42": [4.09, 9.12, 7.78], "N43": [10.11, 7.2, 8.21], "O44": [8.88, 10.09, 6.84], "O45": [9.87, 9.85, 1.2], "O46": [10.54, 3.34, 9.5], "O47": [2.37, 10.61, 6.56], "O48": [6.84, 0.93, 8.58], "O49": [6.06, 7.17, 3.55], "O50": [3.49, 4.93, 3.18], "O51": [5.25, 3.57, 4.64], "O52": [3.29, 4.76, 8.22], "O53": [2.64, 5.07, 5.75], "O54": [0.96, 5.16, 2.22], "O55": [7.74, 3.3, 3.99], "O56": [2.48, 2.73, 9.91], "O57": [1.22, 2.88, 1.32], "O58": [0.76, 0.7, 2.84], "O59": [7.61, 0.08, 2.02], "O60": [5.17, 0.2, 2.26], "O61": [9.73, 3.52, 5.61], "O62": [5.55, 10.76, 10.72], "O63": [5.86, 6.99, 0.84], "O64": [9.43, 5.41, 3.97], "O65": [7.38, 7.38, 8.23], "Si66": [5.92, 6.76, 7.84], "Si67": [9.25, 3.81, 4.11], "Si68": [10.39, 4.69, 6.56], "Si69": [5.65, 3.52, 0.91], "Si70": [5.9, 1.73, 7.52], "Si71": [6.59, 2.67, 4.93], "Si72": [6.59, 6.4, 2.18], "Si73": [6.31, 0.56, 1.16], "Si74": [4.82, 4.06, 3.15], "Si75": [1.79, 0.45, 4.12], "Si76": [10.37, 7.54, 6.53], "Si77": [-0.01, 8.1, 9.4], "Si78": [3.89, 10.71, 10.58], "Si79": [7.62, 0.06, 3.66], "Si80": [3.29, 2.1, 8.67], "Si81": [8.79, 9.6, 5.28], "Si82": [3.92, 1.23, 2.32], "Si83": [9.26, 6.14, 0.75], "Si84": [4.81, 4.37, 8.78], "Si85": [4.87, 0.24, 4.88], "Si86": [9.22, 4.12, 10.12], "Si87": [6.03, 8.3, 4.73], "Si88": [10.08, 10.69, 10.61], "Si89": [1.87, 6.44, 5.35], "Si90": [4.15, 8.36, 6.25], "Si91": [1.65, 9.28, 5.99], "Si92": [9.28, 7.0, 3.66], "Si93": [0.86, 2.12, 6.69], "Si94": [7.5, 4.04, 7.65], "Si95": [10.61, 1.26, 3.86], "Si96": [2.34, 4.12, 7.06], "Si97": [3.67, 10.72, 7.55], "Si98": [4.69, 6.29, 10.82], "Si99": [10.53, 1.73, 9.34], "Si100": [10.69, 8.48, 1.47], "Si101": [2.33, 8.04, 0.41], "Si102": [8.66, 6.42, 8.5], "Si103": [7.6, 1.76, 9.76], "Si104": [0.05, 3.86, 1.82], "Si105": [10.28, 10.24, 7.7], "Si106": [1.23, 8.39, 3.25], "Si107": [1.76, 1.75, 0.3], "Si108": [2.42, 5.86, 2.42], "Si109": [3.47, 8.23, 9.07], "Si110": [7.99, 3.3, 9.17]}}, "gap_in_hse06_ev": 5.14, "gap_in_r2scan_ev": 4.16, "levels": [{"charges": "+2/+1", "above_valence_edge_in_hse06_ev": 0.6, "below_conduction_edge_in_hse06_ev": 4.53, "above_valence_edge_in_r2scan_ev": 0.1}, {"charges": "+1/0", "above_valence_edge_in_hse06_ev": 3.64, "below_conduction_edge_in_hse06_ev": 1.5, "above_valence_edge_in_r2scan_ev": 2.78, "notes_on_hse06": ["Here the spin changes on the atoms beside the Si, and hardly on the Si itself."]}, {"charges": "0/−1", "above_valence_edge_in_hse06_ev": 2.84, "below_conduction_edge_in_hse06_ev": 2.29, "above_valence_edge_in_r2scan_ev": 2.33, "notes_on_hse06": ["Here the spin changes on the atoms beside the Si, and hardly on the Si itself."]}, {"charges": "+1/−1", "above_valence_edge_in_hse06_ev": 3.24, "below_conduction_edge_in_hse06_ev": 1.9, "above_valence_edge_in_r2scan_ev": 2.55}], "vertical_levels": [{"from_charge": "+2", "to_charge": "+1", "above_valence_edge_in_hse06_ev": 1.57, "below_conduction_edge_in_hse06_ev": 3.57}, {"from_charge": "+1", "to_charge": "+2", "above_valence_edge_in_hse06_ev": -0.32, "below_conduction_edge_in_hse06_ev": 5.45, "notes_on_hse06": ["Here it lies within the valence band."]}, {"from_charge": "+1", "to_charge": "0", "above_valence_edge_in_hse06_ev": 4.8, "below_conduction_edge_in_hse06_ev": 0.34}, {"from_charge": "0", "to_charge": "+1", "above_valence_edge_in_hse06_ev": 1.53, "below_conduction_edge_in_hse06_ev": 3.6}, {"from_charge": "0", "to_charge": "−1", "above_valence_edge_in_hse06_ev": 4.25, "below_conduction_edge_in_hse06_ev": 0.88}, {"from_charge": "−1", "to_charge": "0", "above_valence_edge_in_hse06_ev": 1.54, "below_conduction_edge_in_hse06_ev": 3.6}], "u_by_charge_in_hse06_ev": {"+1": 3.03, "0": -0.8}, "states_in_hse06": [{"charge": "+2", "unpaired_electrons": 1, "carriers": "on or beside the defect", "lowest_of_the_charges_tried_at_fermi_levels": "below 0.60 eV", "formation_energy_in_r2scan_ev": 2.5, "correction_included_in_hse06_ev": 1.21, "bonds_of_the_added_Si": "N at 1.73, Si at 2.25, Si at 2.28, Si at 2.67 Å", "new_bonds_between_anions": ["N13–Si110 at 1.73 Å"], "atoms_with_most_spin": [{"atom": "Si110", "spin": 0.29}, {"atom": "Si94", "spin": 0.18, "from_the_added_atom_angstrom": 2.7, "bonds": "N at 1.70, N at 1.71, N at 1.72, Si at 2.67 Å"}, {"atom": "Si86", "spin": 0.1, "from_the_added_atom_angstrom": 2.3, "bonds": "O at 1.65, N at 1.70, N at 1.73, Si at 2.28 Å"}], "unpaired_electrons_tried_in_either_method": [1, 3], "starts": {"HSE06": 1, "r²SCAN": 11}, "largest_force_ev_per_angstrom": 0.051, "relaxed_positions_of_atoms_that_moved_over_0.15_angstrom": {"N1": [3.5, 0.75, 3.72], "N10": [4.69, 0.78, 6.46], "N13": [6.53, 2.39, 0.47], "N15": [0.13, 9.12, 6.59], "N16": [5.94, 4.84, 2.24], "N18": [0.39, 1.16, 10.34], "N21": [10.98, 0.96, 7.63], "N26": [10.7, 9.49, 9.22], "N29": [2.73, 0.79, 0.93], "N33": [9.22, 0.55, 9.52], "N35": [0.88, 1.46, 5.01], "O46": [10.24, 3.25, 9.3], "O47": [2.25, 10.59, 6.67], "O48": [6.74, 0.38, 7.86], "O59": [7.52, 0.29, 2.11], "O60": [4.97, 0.26, 1.25], "O62": [6.71, 10.76, 10.45], "Si69": [5.53, 3.68, 0.99], "Si70": [5.85, 1.67, 7.34], "Si73": [6.54, 0.72, 0.93], "Si75": [1.8, 0.41, 3.97], "Si77": [0.11, 7.97, 9.37], "Si78": [3.62, 10.78, 10.73], "Si82": [3.86, 1.27, 2.13], "Si86": [9.21, 4.05, 10.3], "Si88": [10.26, 10.57, 10.45], "Si93": [0.98, 2.07, 6.61], "Si94": [7.36, 4.09, 7.45], "Si99": [10.49, 1.66, 9.11], "Si103": [7.59, 0.61, 9.19], "Si107": [1.63, 1.88, 0.26], "Si110": [7.4, 2.78, 9.77]}}, {"charge": "+1", "unpaired_electrons": 0, "carriers": "on or beside the defect", "lowest_of_the_charges_tried_at_fermi_levels": "above 0.60 eV and below 3.24 eV", "formation_energy_in_r2scan_ev": 2.59, "correction_included_in_hse06_ev": 0.36, "bonds_of_the_added_Si": "N at 1.76, Si at 2.22, Si at 2.23, Si at 2.44 Å", "new_bonds_between_anions": ["N13–Si110 at 1.77 Å"], "unpaired_electrons_tried_in_either_method": [0, 2], "starts": {"HSE06": 1, "r²SCAN": 17}, "largest_force_ev_per_angstrom": 0.024, "relaxed_positions_of_atoms_that_moved_over_0.15_angstrom": {"N1": [3.51, 0.74, 3.71], "N10": [4.7, 0.76, 6.47], "N13": [6.46, 2.42, 0.4], "N15": [0.09, 9.13, 6.59], "N16": [5.96, 4.82, 2.22], "N18": [0.34, 1.14, 10.38], "N20": [1.88, 7.78, 9.58], "N21": [11.04, 0.95, 7.61], "N26": [10.8, 9.45, 9.22], "N27": [8.81, 4.97, 7.4], "N29": [2.74, 0.79, 0.93], "N33": [9.3, 0.38, 9.31], "N35": [0.89, 1.47, 4.99], "N40": [9.92, 4.49, 1.01], "O45": [9.89, 9.81, 1.04], "O46": [10.32, 3.22, 9.31], "O47": [2.24, 10.59, 6.67], "O48": [6.7, 0.39, 7.96], "O59": [7.52, 0.39, 2.14], "O60": [4.99, 0.28, 1.23], "O62": [6.83, 10.76, 10.51], "Si69": [5.5, 3.68, 0.96], "Si70": [5.84, 1.67, 7.38], "Si73": [6.56, 0.78, 0.92], "Si75": [1.81, 0.41, 3.97], "Si77": [0.15, 7.93, 9.37], "Si78": [3.62, 10.79, 10.72], "Si82": [3.86, 1.28, 2.13], "Si86": [9.27, 3.97, 10.35], "Si88": [10.27, 10.51, 10.41], "Si93": [0.99, 2.08, 6.58], "Si99": [10.52, 1.63, 9.09], "Si102": [8.71, 6.28, 8.55], "Si103": [7.65, 0.64, 9.23], "Si107": [1.6, 1.86, 0.26], "Si110": [7.48, 2.81, 9.75]}}, {"charge": "0", "unpaired_electrons": 1, "carriers": "on or beside the defect", "formation_energy_in_r2scan_ev": 5.37, "bonds_of_the_added_Si": "N at 1.82, Si at 2.25, Si at 2.27, Si at 2.46 Å", "new_bonds_between_anions": ["N13–Si110 at 1.82 Å"], "atoms_with_most_spin": [{"atom": "Si99", "spin": 0.37, "from_the_added_atom_angstrom": 2.7, "bonds": "O at 1.69, N at 1.75, N at 1.75 Å"}, {"atom": "Si110", "spin": 0.13}], "other_minima": [{"uncorrected_energy_over_this_in_hse06_ev": 0.22, "unpaired_electrons": 1}], "unpaired_electrons_tried_in_either_method": [1], "starts": {"HSE06": 2, "r²SCAN": 18}, "largest_force_ev_per_angstrom": 0.04, "relaxed_positions_of_atoms_that_moved_over_0.15_angstrom": {"N1": [3.48, 0.75, 3.68], "N10": [4.69, 0.75, 6.47], "N13": [6.61, 2.4, 0.38], "N15": [0.02, 9.2, 6.62], "N18": [0.05, 1.28, 10.41], "N20": [1.93, 7.66, 9.6], "N26": [11.17, 9.54, 9.25], "N27": [8.85, 4.99, 7.44], "N29": [2.63, 0.8, 0.88], "N33": [9.21, -0.24, 9.16], "N40": [9.92, 4.57, 1.09], "N41": [3.23, 6.58, 1.06], "O45": [9.97, 9.84, 1.04], "O46": [10.64, 3.52, 9.43], "O47": [2.23, 10.61, 6.67], "O48": [6.68, 0.37, 7.96], "O54": [1.05, 5.18, 2.38], "O59": [7.43, 0.31, 2.11], "O60": [4.91, 0.32, 1.15], "O62": [6.74, 10.69, 10.5], "Si70": [5.83, 1.65, 7.39], "Si73": [6.52, 0.76, 0.88], "Si77": [0.22, 7.98, 9.38], "Si78": [3.55, 10.79, 10.7], "Si82": [3.79, 1.29, 2.08], "Si86": [9.4, 4.07, 10.36], "Si88": [10.31, 10.49, 10.36], "Si99": [10.3, 1.9, 9.09], "Si103": [7.69, 0.43, 9.21], "Si104": [0.1, 3.95, 1.96], "Si107": [1.45, 1.87, 0.22], "Si110": [7.78, 2.64, 9.74]}}, {"charge": "−1", "unpaired_electrons": 0, "lowest_of_the_charges_tried_at_fermi_levels": "above 3.24 eV", "formation_energy_in_r2scan_ev": 7.7, "correction_included_in_hse06_ev": 0.1, "bonds_of_the_added_Si": "N at 1.74, Si at 2.21, Si at 2.23, Si at 2.44 Å", "new_bonds_between_anions": ["N13–Si110 at 1.74 Å"], "shortest_new_or_shortened_unbridged_contacts_between_the_films_cations": ["Si73–Si103 at 2.34 Å"], "other_minima": [{"uncorrected_energy_over_this_in_hse06_ev": 0.39, "unpaired_electrons": 0}], "unpaired_electrons_tried_in_either_method": [0], "starts": {"HSE06": 2, "r²SCAN": 10}, "largest_force_ev_per_angstrom": 0.033, "relaxed_positions_of_atoms_that_moved_over_0.15_angstrom": {"N4": [3.25, 0.45, 8.95], "N12": [4.34, 2.94, 2.13], "N13": [6.44, 2.46, 0.5], "N16": [5.97, 4.84, 2.25], "N20": [1.83, 7.66, 9.55], "N21": [11.08, 0.97, 7.65], "N26": [10.82, 9.43, 9.24], "N27": [8.8, 4.94, 7.44], "N33": [9.36, 0.37, 9.32], "N35": [0.84, 1.5, 5.0], "N36": [8.64, 5.59, 10.12], "N40": [9.98, 4.52, 1.03], "O45": [9.88, 9.81, 1.05], "O46": [10.35, 3.21, 9.37], "O48": [6.78, 0.37, 8.19], "O50": [3.56, 5.13, 3.4], "O54": [1.11, 5.1, 2.38], "O59": [7.69, 0.32, 2.02], "O60": [5.32, 0.38, 2.03], "O62": [5.28, 11.08, 10.5], "Si69": [5.45, 3.68, 1.01], "Si70": [5.91, 1.58, 7.51], "Si73": [6.49, 0.67, 0.83], "Si77": [0.13, 7.91, 9.36], "Si78": [3.72, 10.79, 10.52], "Si86": [9.28, 3.97, 10.4], "Si88": [10.33, 10.52, 10.44], "Si93": [0.98, 2.12, 6.58], "Si94": [7.36, 3.95, 7.73], "Si99": [10.57, 1.63, 9.15], "Si102": [8.69, 6.27, 8.57], "Si103": [7.68, 0.6, 9.57], "Si110": [7.48, 2.8, 9.88]}}], "notes_on_the_results": {"warnings": ["In Si₃N₄, in both HSE06 and r²SCAN, a longer search lowered a few sites of defects in place of N by 2 eV or more, as the network rebonded about them, so these formation energies are the least settled."]}}